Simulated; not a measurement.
{"formula": "C15H13ClN2O3", "space_group": "P-1", "property": "refractive index and optical absorption", "method": {"name": "r²SCAN+rVV10 by independent particles, moved to HSE06's gap, without excitons, local fields, phonons or spin–orbit coupling", "program": "dft", "known_error": "In our tests on three crystals of molecules or rare-gas atoms the refractive index was 6 to 9% too high, partly because their relaxed cells are denser than the measured ones."}, "notes": ["Local fields, which are strong in a molecule or a molecular ion, would lower the index most along its bonds, and can halve the birefringence, though they hardly changed a carbonate's.", "The onsets rest on HSE06's gap, which is too narrow in such crystals, and leave out excitons, which lower a real edge and so take back much of that error, or reverse it. In our two tests, that gap lay 0.3 and 0.4 eV above the measured edge of absorption.", "Coordinates of k are in the reciprocal axes of the conventional cell.", "The remaining notes are on the crystal's structure and ground state.", "In a crystal of molecules, the gap in r²SCAN+rVV10 was typically 35 to 45% narrower than by G₀W₀ in our tests."], "values": {"refractive_index_at_long_wavelengths": 1.9, "electronic_permittivity": 3.61, "refractive_index_at_589_nm": 2.02, "refractive_index_at_589_nm_by_polarisation": {"at 41° from a": 1.56, "at 49° from c": 2.03, "at 41° from c": 2.38}, "birefringence_at_long_wavelengths": 0.64, "birefringence_at_589_nm": 0.824, "abbe_number": 7.9, "onset_of_direct_absorption_at_1_per_μm_eV": 2.97, "onset_above_band_gap_eV": 0.19, "onset_of_direct_absorption_at_10_per_μm_eV": 3.1, "direct_absorption_at_589_nm_per_μm": 0, "efficiency_of_an_ideal_solar_cell_0.5_μm_thick_by_direct_absorption_percent": 4.7}, "structure": {"cell": {"a": 8.155, "b": 8.856, "c": 9.172, "alpha": 92.45, "beta": 96.4, "gamma": 94.26}, "sites": [["C", "2i", 0.0065, 0.2553, 0.4853], ["C", "2i", 0.0614, 0.806, 0.1433], ["C", "2i", 0.0785, 0.8246, 0.2982], ["C", "2i", 0.1072, 0.8506, 0.5986], ["C", "2i", 0.1181, 0.3601, 0.4153], ["C", "2i", 0.1269, 0.3657, 0.2653], ["C", "2i", 0.163, 0.8917, 0.0643], ["C", "2i", 0.2002, 0.9356, 0.3731], ["C", "2i", 0.209, 0.9478, 0.5293], ["C", "2i", 0.2381, 0.4709, 0.2135], ["C", "2i", 0.2834, -0.0001, 0.1368], ["C", "2i", 0.3016, 0.0222, 0.2871], ["C", "2i", 0.3164, 0.0686, 0.6218], ["C", "2i", 0.3259, 0.5631, 0.4596], ["C", "2i", 0.3392, 0.571, 0.3115], ["H", "2i", 0.0322, 0.2794, 0.9076], ["H", "2i", 0.0459, 0.2894, 0.1898], ["H", "2i", 0.1148, 0.8579, 0.7167], ["H", "2i", 0.1545, 0.8764, 0.9461], ["H", "2i", 0.2121, 0.457, 0.6182], ["H", "2i", 0.2449, 0.4771, 0.0964], ["H", "2i", 0.3625, 0.0674, 0.0731], ["H", "2i", 0.3697, 0.1445, 0.823], ["H", "2i", 0.394, 0.106, 0.3409], ["H", "2i", 0.3966, 0.6373, 0.5446], ["H", "2i", 0.378, 0.3827, 0.8951], ["H", "2i", 0.4262, 0.6554, 0.2753], ["H", "2i", 0.4876, 0.6861, -0.0033], ["O", "2i", 0.3143, 0.0514, 0.7638], ["O", "2i", 0.3929, 0.1739, 0.5713], ["O", "2i", 0.4171, 0.2865, 0.9295], ["N", "2i", 0.0218, 0.2668, 0.6301], ["N", "2i", 0.2186, 0.4595, 0.5062], ["Cl", "2i", 0.2958, 0.5916, 0.8308]], "relaxed_in": "r²SCAN+rVV10", "starting_structure": "a measured one from the Crystallography Open Database"}, "ground_state": {"method": "r²SCAN+rVV10", "program": "dft", "energy_above_hull_meV_per_atom": 195, "magnetic_order": "none"}, "notes_on_the_results": {"notes": ["Every transition is moved up by 0.66 eV, which makes the least direct gap 2.95 eV, as in HSE06. The band gap in HSE06 is 2.78 eV, and without phonons nothing is absorbed between the two.", "The transition across r²SCAN+rVV10's least direct gap, at the zone-boundary point k = (−0.5, 0.5, 0.5), is forbidden or nearly so: its Kane energy 2|p|²/m is under 0.01 eV. The first transition at that point whose mean Kane energy is 1 eV or more lies 0.83 eV higher.", "Some polarisation reaches 1 per μm at 2.95 eV, and at 3.39 eV all of them do, a spread of 0.44 eV. The first polarisation lies at 32° from c and the last at 42° from b, 90° apart.", "Up to 10 eV, the mean ε₂, smoothed by 0.1 eV, has peaks of 3.4 at 4.0 eV, 2.9 at 4.5 eV, 3.4 at 5.9 eV and 1.4 at 7.6 eV.", "Sunlight (AM1.5G) offers 3.3 mA/cm² above the band gap of 2.78 eV, of which a film 500 nm thick on a mirror, with no reflection at its front, absorbs 2.1 by direct transitions. With only the radiative loss of a perfect absorber with that gap, a film's efficiency would be 4.7%."]}, "run_times": {"this_property": ["HSE06 single point with band energies (68 atoms, 16 k-points, bands at 4 k-points): 58 s on 32 vCPUs (Intel Xeon).", "r²SCAN+rVV10 single point with independent-particle optics (68 atoms, 36 k-points, 269 bands, k·p interpolation between the k-points): 55 s on 16 vCPUs (AMD EPYC).", "r²SCAN+rVV10 single point with independent-particle optics (68 atoms, 36 k-points, 1 k-point for the optics, 88 empty bands): 31 s on 16 vCPUs (AMD EPYC).", "Together these used 54 vCPU-minutes."]}}